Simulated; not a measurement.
{"formula": "Hf4Co2IrCu", "space_group": "R-3m", "property": "magnetic ground state among collinear orders", "method": {"name": "r²SCAN", "program": "dft", "known_error": "On metals of V to Ni other than oxides and halides in our tests, it told rightly whether a magnet has a net moment or is an antiferromagnet in 82 of 96, made strong magnets' net moments 14% too large on average, and gave moments to 13 of 22 that have no magnetic order. Its competing phases and elements may have used any of our builds. Put on one zero, their energies agreed within 0.13 meV per atom in nine of ten, but about one magnetic run in fifty ended in another state."}, "notes": ["The moments are spins alone, and a site's is that within a sphere whose radius is about 0.4 of its atom's shortest bond.", "A label such as Hf1 counts that element's sites, in the structure's order.", "The values with spin–orbit coupling rest on a further run, with no atom moved and the spins started along c. All the others leave it out.", "The polarisation is averaged over about 0.1 eV.", "Moments that are too large can reverse the polarisation's sign, as they do in iron.", "r²SCAN puts the magnetic metals Cr, Fe and Co too low in energy beside many of their compounds, so one that has been made can seem unstable, most of all where that element is among its competing phases.", "In our tests r²SCAN made most magnetic metals' net moments too large, a few by over half. A weak moment can be several times too large, and even a large one may not be real."], "caution": "Some of these results are doubtful; see the notes after them.", "values": {"magnetic_order": "ferromagnetic", "kind_of_order_is_decided_in_this_method": true, "net_moment_μB_per_formula_unit": 1.99, "magnetisation_T": 0.18, "site_moments_μB": {"Hf1": -0.16, "Hf2": -0.09, "Co": 1.54, "Ir": 0.19, "Cu": -0.06}, "spin_polarisation_at_fermi_level_percent": 67, "with_spin_orbit": {"sizes_of_spin_moments_μB": {"Hf": 0.12, "Co": 1.55, "Ir": 0.18}, "net_spin_moment_μB_per_formula_unit": 2.07}, "without_it_on_the_same_k_points": {"sizes_of_spin_moments_μB": {"Hf": 0.12, "Co": 1.54, "Ir": 0.19}, "net_spin_moment_μB_per_formula_unit": 1.99}, "list_of_orders": [{"order": "parallel spins", "energy_meV_per_magnetic_atom": 0}, {"order": "spins opposed in 1/3 of the Co–Co pairs at 4.53 Å and none at 4.56 Å", "energy_meV_per_magnetic_atom": 29}, {"order": "spins opposed in none of the Co–Co pairs at 4.53 Å and all at 4.56 Å", "energy_meV_per_magnetic_atom": 42}, {"order": "spins opposed in 5/9 of the Co–Co pairs at 4.53 Å and 2/3 at 4.56 Å", "energy_meV_per_magnetic_atom": 44}]}, "structure": {"cell": {"a": 4.533, "c": 22.29}, "sites": [["Hf", "6c", 0, 0, 0.1263], ["Hf", "6c", 0, 0, 0.3762], ["Co", "6c", 0, 0, 0.2495], ["Ir", "3a", 0, 0, 0], ["Cu", "3b", 0, 0, 0.5]], "relaxed_in": "r²SCAN", "starting_structure": "a calculated one from the Alexandria database"}, "ground_state": {"method": "r²SCAN", "program": "dft", "energy_above_hull_meV_per_atom": 23}, "notes_on_the_results": {"notes": ["By their coarse meshes of k-points, the list's energies can be several meV off.", "This is the lowest state found from nine collinear starts. The list's distances and energies, per Co, are from rougher runs with fewer k-points, on the structure relaxed from parallel spins. With the two compared states relaxed and with the full k-points, the best other state of short period (spins opposed in 1/3 of the pairs at 4.53 Å and all at 4.56 Å) lies 57 meV per Co higher. An order that turns over less often, as with two layers up and two down, or unevenly, as with one spin in four, lies closer to parallel spins, at +29 meV per Co in the rougher runs, but isn't counted as the best other state. At least one more order whose period is longer than the shortest in its direction lies closer too, and isn't counted either. The list leaves out further states, from +59 up."]}}